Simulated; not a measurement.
{"formula": "MgZnPtO4", "space_group": "Imma", "property": "dielectric response", "method": {"name": "r²SCAN perturbation theory, at 0 K", "program": "dft", "known_error": "In our tests against measurements, in r²SCAN, electronic permittivities under 5, in transition metals' compounds, were typically 10% off (4 crystals), and static ones under 20 were 4% off (85, mostly measured at room temperature)."}, "notes": ["In our tests on crystals that have gaps under 1.5 eV and no Pb or Bi, the electronic permittivity was up to 40% off.", "The indices and the reflectance, at normal incidence, hold well below the gap and above the vibrations, and the polarisability is by Clausius and Mossotti's relation. A single permittivity is a mean over directions, and the single index and the reflectance follow from the mean electronic permittivity. The principal indices are listed lowest first, and the birefringence is their spread.", "Tensors have x along a and y in the plane of a and b, and a Born tensor is that of the atom at its site's listed position, with a row for each direction of the field. An element's sites are numbered in the structure's order.", "The listed frequencies are harmonic, at Γ and transverse, with each degenerate set given once. Stability away from Γ wasn't calculated.", "The values leave out spin–orbit coupling.", "The remaining notes are on the crystal's structure and ground state.", "The gap of an oxide of Zn, Cd, In or tetravalent Sn in r²SCAN is often half the real one."], "caution": "Some of these results are doubtful; see the notes after them.", "values": {"static_permittivity": 9.44, "electronic_permittivity": 4.88, "ionic_permittivity": 4.55, "refractive_index": 2.21, "principal_refractive_indices": [2.05, 2.189, 2.378], "birefringence": 0.328, "reflectance_below_the_gap": 0.142, "electronic_polarisability_Å3_per_formula_unit": 10.3, "static_permittivity_tensor": [[10.2, 0, 0], [0, 9.1, 0], [0, 0, 8.96]], "electronic_permittivity_tensor": [[4.2, 0, 0], [0, 5.65, 0], [0, 0, 4.79]], "born_charges_e": [{"site": "Mg", "mean": 2.0, "tensor": [[1.98, 0, 0.72], [0, 2.07, 0], [1.07, 0, 1.93]]}, {"site": "Zn", "mean": 2.31, "tensor": [[2.67, 0, 0], [0, 1.85, 0], [0, 0, 2.4]]}, {"site": "Pt", "mean": 2.66, "tensor": [[1.49, 0, 0], [0, 4.1, -0.01], [0, 0.05, 2.4]]}, {"site": "O1", "mean": -1.71, "tensor": [[-1.2, 0, 0], [0, -1.5, 0.15], [0, 0.13, -2.43]]}, {"site": "O2", "mean": -1.77, "tensor": [[-1.87, 0, 0.16], [0, -2.5, 0], [0.23, 0, -0.93]]}], "infrared_active_frequencies_cm-1": [136, 138, 165, 173, 191, 260, 317, 328, 361, 446, 452, 474, 485, 496, 537, 545, 579, 596, 604, 649], "permittivity_that_each_adds": [1.3, 0.01, 0.44, 0.15, 0.01, 0.09, 0.08, 0.0, 0.03, 0.18, 0.1, 0.15, 0.31, 0.09, 0.42, 0.76, 0.21, 0.05, 0.11, 0.06], "other_optical_frequencies_cm-1": [149, 160, 162, 174, 296, 316, 339, 361, 459, 479, 500, 507, 535, 543, 548, 568, 578, 618, 645], "highest_polar_longitudinal_frequency_cm-1": 687}, "structure": {"cell": {"a": 5.913, "b": 6.125, "c": 8.488}, "sites": [["Mg", "4c", 0.25, 0.25, 0.25], ["Zn", "4e", 0, 0.25, 0.6479], ["Pt", "4a", 0, 0, 0], ["O", "8h", 0, 0.0215, 0.2384], ["O", "8i", 0.2263, 0.25, 0.0025]], "relaxed_in": "r²SCAN", "starting_structure": "a calculated one from the Alexandria database"}, "ground_state": {"method": "r²SCAN", "program": "dft", "energy_above_hull_meV_per_atom": 0, "magnetic_order": "none"}, "notes_on_the_results": {"notes": ["The k-mesh may be coarse for the vibrations. It wasn't refined further, since a small error in their forces would change the static permittivity by under 4%.", "The least direct gap is only 1.36 eV in r²SCAN, whose gaps are usually too narrow, so the electronic permittivity and the figures that grow with it may be too large. In our tests r²SCAN's ε∞ was 7% above measurement in GaAs, but 29% in Cu₂O, whose band edge has d states.", "Of the 4.55 that the ions add to the mean permittivity, 1.30 comes from the vibration at 136 cm⁻¹ (kinetic energy 78% Zn and 13% Pt), 0.76 from that at 545 cm⁻¹ (86% O and 13% Pt) and 0.44 from that at 165 cm⁻¹ (69% Zn and 23% Pt). The polar vibrations' mean frequency, weighted by what each adds and taken over inverse squares, is 209 cm⁻¹.", "The lowest optical vibration's kinetic energy is 78% Zn and 13% Pt, and the highest one's 90% O.", "The structure's symmetry forbids piezoelectricity."]}, "run_times": {"this_property": ["r²SCAN DFPT Γ-point phonons, permittivity and Born charges with their ground state (14 atoms, 144 k-points, further k-points of its own for the field's response): 63 s on 16 vCPUs (AMD EPYC)."]}}